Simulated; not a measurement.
{"formula": "Na2ZnTiO4", "space_group": "I-4", "property": "refractive index and optical absorption", "method": {"name": "r²SCAN by independent particles, moved to HSE06's gap, without excitons, local fields, phonons or spin–orbit coupling", "program": "dft", "known_error": "In our tests on 54 crystals with direct gaps over 1.2 eV, it missed the refractive index measured below the gap by 3% on average, while Abbe numbers were about a quarter too high, and absorption near the edge was often only half the measured."}, "notes": ["The onsets share the error of HSE06's gap. In our tests on 35 oxides of early transition metals to which it gave over 4 eV, HSE06's gap was always wider than the measured one, mostly an edge of absorption, by 1.0 eV on average.", "The remaining notes are on the crystal's structure and ground state.", "In a wide-gap oxide of Ti, V, Nb, Ta, Mo or W, the gap in r²SCAN is typically 0 to 15% below the measured edge of absorption, by our tests."], "structure": {"cell": {"a": 5.1, "c": 8.365}, "sites": [["Na", "2a", 0, 0, 0], ["Na", "2c", 0, 0.5, 0.25], ["Zn", "2b", 0, 0, 0.5], ["Ti", "2d", 0, 0.5, 0.75], ["O", "8g", 0.1811, 0.2638, 0.6293]], "relaxed_in": "r²SCAN", "starting_structure": "a calculated one from the Alexandria database"}, "values": {"refractive_index_at_long_wavelengths": 1.76, "electronic_permittivity": 3.11, "refractive_index_at_589_nm": 1.8, "birefringence_at_long_wavelengths": 0.001, "birefringence_at_589_nm": 0.002, "abbe_number": 34, "onset_of_direct_absorption_at_1_per_μm_eV": 5.81, "onset_above_band_gap_eV": 0.65, "onset_of_direct_absorption_at_10_per_μm_eV": 6.25, "direct_absorption_at_589_nm_per_μm": 0, "efficiency_of_an_ideal_solar_cell_0.5_μm_thick_by_direct_absorption_percent": 0.0}, "ground_state": {"method": "r²SCAN", "program": "dft", "energy_above_hull_meV_per_atom": 30, "magnetic_order": "none"}, "notes_on_the_results": {"notes": ["Every transition is moved up by 1.11 eV, which makes the least direct gap 5.78 eV, as in HSE06. The band gap in HSE06 is 5.16 eV, and without phonons nothing is absorbed between the two.", "The transition across r²SCAN's least direct gap, at Γ, is weak: its Kane energy 2|p|²/m is 0.68 eV, as a mean over polarisations (1.0 across c and 0.00 along c). That is summed over the 2 transitions within about 0.03 eV of the lowest. The first transition at that point whose mean Kane energy is 1 eV or more lies 0.22 eV higher.", "The polarisations' onsets lie close together: their spread, from where one reaches 1 per μm to where all do, is 0.02 eV.", "Up to 13 eV, the mean ε₂, smoothed by 0.1 eV, has peaks of 4.6 at 6.6 eV, 6.0 at 8.5 eV and 2.1 at 11.3 eV."]}, "run_times": {"this_property": ["HSE06 single point (8 atoms, 4×4×4 k-mesh): 9 s on 16 vCPUs (Intel Xeon).", "r²SCAN single point with independent-particle optics (8 atoms, 144 k-points, 36-point k-mesh for the optics, 63 bands, k·p interpolation between the k-points): 16 s on 4 vCPUs (AMD EPYC).", "r²SCAN single point with independent-particle optics (8 atoms, 144 k-points, 1 k-point for the optics, 21 empty bands): 8 s on 4 vCPUs (AMD EPYC).", "Together these used 4.0 vCPU-minutes."]}}